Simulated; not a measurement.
{"formula": "La2Co5Ni5", "space_group": "Pmmm", "property": "magnetocrystalline anisotropy and orbital moments", "method": {"name": "r²SCAN with spin–orbit coupling, in the projected form, by second variation, summed by tetrahedra", "program": "dft", "known_error": "On 20 ferromagnetic metals in our tests, given their measured structures and orders, it had the measured easy direction for 16 and the anisotropy constant within a factor of two for 10, but another order can reverse its sign. r²SCAN has no unique form for spins that can tilt. On 60 random magnets with small cells, in the DFT code but with smearing, older PAW data and coarser k-meshes, the spin–orbit part in its multicollinear form, which we trust less, differed from the projected form's by a median of 21%, and had the other sign for 6. In the projected form, second variation came within 10% of self-consistent runs for 56 of the 58 of those that had both."}, "notes": ["The anisotropy field is 2K/M, the magnetic hardness is √(K/μ₀M²), and the bound on the energy product is for a coercivity as large as that field.", "The anisotropy is for 0 K, and includes the dipolar energy. We haven't tested the orbital moments against measurements.", "An element's sites are numbered as they come in the structure.", "The remaining notes are on the crystal's structure and ground state.", "r²SCAN puts the magnetic metals Cr, Fe and Co too low in energy beside many of their compounds, so one that has been made can seem unstable, most of all where that element is among its competing phases.", "r²SCAN can give a metal moments that are too large, or that the real one lacks, and can choose the wrong order."], "structure": {"cell": {"a": 3.901, "b": 5.076, "c": 8.72}, "sites": [["La", "1a", 0, 0, 0], ["La", "1g", 0, 0.5, 0.5], ["Co", "1d", 0.5, 0, 0.5], ["Co", "2q", 0, 0, 0.3436], ["Co", "2r", 0, 0.5, 0.1682], ["Ni", "1f", 0.5, 0.5, 0], ["Ni", "4v", 0.5, 0.2474, 0.2465]], "relaxed_in": "r²SCAN", "starting_structure": "a calculated one from the Alexandria database"}, "values": {"anisotropy_constant_MJ_per_m3": 0.43, "anisotropy_energy_meV_per_magnetic_atom": 0.046, "easy_axis": "a", "hard_axis": "b", "direction_is_clear_of_the_k_point_error": true, "anisotropy_field_T": 1.6, "magnetic_hardness_parameter": 1.1, "bound_on_the_energy_product_kJ_per_m3": 88, "spin_magnetisation_T": 0.67, "orbital_moments_μB": {"spins along a": {"La1": -0.019, "La2": -0.024, "Co1": 0.069, "Co2": 0.09, "Co3": 0.099, "Ni1": 0.047, "Ni2": 0.039}, "spins along c": {"La1": -0.014, "La2": -0.015, "Co1": 0.094, "Co2": 0.073, "Co3": 0.083, "Ni1": 0.047, "Ni2": 0.035}}}, "ground_state": {"method": "r²SCAN", "program": "dft", "energy_above_hull_meV_per_atom": 97, "magnetic_order": "ferromagnetic"}, "notes_on_the_results": {"notes": ["Spin–orbit coupling is added to the collinear state by second variation. In r²SCAN the spin moments within atomic spheres are La1 −0.11, La2 −0.19, Co1 1.82, Co2 1.72, Co3 1.85, Ni1 0.54, Ni2 0.51 μB. The magnetic atoms are taken to be those of Co1, Co2, Co3, Ni1 and Ni2.", "The easiest direction is a. Spins along c cost 0.046 meV per magnetic atom more, and along b, the hardest, 0.060. The barrier between the first two is K = 0.43 MJ/m³, to within about 0.03 from the k-points and how they are summed.", "In meV per magnetic atom, the energy along c less that along a is made of +0.0375 from spin–orbit coupling in second variation with smearing, +0.0017 from removing the smearing and +0.0070 from the dipolar fields between the atoms (without a sample's shape). Half the change in each element's spin–orbit energy is La +0.0230, Co +0.0087, Ni +0.0084. That splits what two elements cause together equally between them, and would add up to the first part if second order were exact.", "Orbital moments are means over a site's atoms, projected on orthogonalised (Löwdin) atomic orbitals, in second variation, and positive where parallel to the atom's spin.", "The dipolar part is summed over the spin density of the run without spin–orbit coupling. It leaves out each atom's field on itself, taking an atom to be all the points that lie nearest to it. With touching spheres as the atoms, it would be +0.0072 meV per magnetic atom, in place of +0.0070.", "In its projected form, r²SCAN sees the spin density only along the direction that is being tested, so a tilt of the spins away from that direction has no exchange field.", "The finest k-mesh has 2,048 points. The directions' energies are summed on it by tetrahedra, which have no smearing but converge more slowly with the k-mesh. The density, the spin and orbital moments and the elements' shares have a Gaussian smearing of 0.1 eV. The PAW data and the cutoff, of 561 eV, are the defaults of the DFT code."]}, "run_times": {"this_property": ["r²SCAN single point (12 atoms, 256 k-points, spin-polarised): 45 s on 8 vCPUs (Intel Xeon).", "NumPy and SciPy, dipolar sum over the spin density: 6 s on 8 vCPUs (Intel Xeon).", "r²SCAN single point with force-theorem magnetic anisotropy, continued from the converged state (12 atoms, 256 k-points, 2,048-point k-mesh for the non-self-consistent bands, spin-polarised): 4.8 min on 8 vCPUs (Intel Xeon).", "Together these used 45 vCPU-minutes."]}}